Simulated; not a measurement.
{"formula": "CsZnMoF6", "space_group": "Imma", "property": "effective masses", "method": {"name": "r²SCAN+U without spin–orbit coupling or phonons, as the bare bands' conductivity masses, averaged over each edge's carriers at 300 K", "program": "The DFT code and BoltzTraP2 26.3.1"}, "notes": ["A carrier's mass is the harmonic mean over directions.", "The distance to the next band is the least at one k-point, among the states within 0.1 eV of the edge.", "A density-of-states mass is that of one band with both spins which would hold as many carriers.", "The moments are held in their order, which a real crystal may have lost at 300 K. Another order, even of nearly the same energy, can halve or double a heavy mass.", "Values are capped at 50 mₑ. A heavier mass is only rough, and the interpolation's noise can make it far too light.", "These masses can depend strongly on the U, and with the same U two codes differed by a quarter in one of our tests. Real carriers in such a crystal may hop as small polarons, which are left out.", "Coordinates of k are in the reciprocal axes of the conventional cell.", "The remaining notes are on the crystal's structure and ground state.", "The gap in r²SCAN+U may be too narrow, but a U on Mo or W can also open a gap in a crystal that is really a metal.", "r²SCAN+U can choose the wrong magnetic order, or give one to a crystal that really has none."], "caution": "Some of these results are doubtful; see the notes after them.", "structure": {"cell": {"a": 7.459, "b": 7.606, "c": 10.726}, "sites": [["Cs", "4e", 0, 0.25, 0.5964], ["Zn", "4c", 0.25, 0.25, 0.25], ["Mo", "4a", 0, 0, 0], ["F", "4e", 0, 0.25, 0.3057], ["F", "4e", 0, 0.25, 0.9198], ["F", "16j", 0.206, 0.0574, 0.1199]], "relaxed_in": "r²SCAN+U (U = 2.7 eV on Mo)", "starting_structure": "a calculated one from the Alexandria database"}, "values": {"electron_mass_mₑ": 0.59, "electron_masses_by_direction_mₑ": {"along b": 0.48, "along a": 0.65, "along c": 0.67}, "electron_density_of_states_mass_mₑ": 0.35, "effective_density_of_conduction_states_at_300_K_per_cm3": 5.2e+18, "conduction_bottom_at": "Γ", "distance_to_the_next_conduction_band_of_its_spin_eV": 0.14, "distance_to_the_conduction_bottom_of_the_other_spin_eV": 0.19, "hole_mass_mₑ": 4.2, "hole_masses_by_direction_mₑ": {"along b": 1.5, "along a": 21, "along c": "over 50"}, "hole_density_of_states_mass_mₑ": 5.1, "effective_density_of_valence_states_at_300_K_per_cm3": 2.9e+20, "valence_top_at": "Γ", "distance_to_the_next_valence_band_of_its_spin_eV": 0.01, "distance_to_the_valence_top_of_the_other_spin_eV": 1.32}, "ground_state": {"method": "r²SCAN+U", "program": "dft", "energy_above_hull_meV_per_atom": 0, "magnetic_order": "ferromagnetic", "kind_of_order_is_decided_in_this_method": false}, "notes_on_the_results": {"notes": ["Holes, whose edge lies at Γ: 1.54 mₑ along b, 20.9 along a and 90 along c, with a harmonic mean of 4.24. Their density-of-states mass, that of one band with both spins which would hold as many carriers as all their valleys do, is 5.11 mₑ. At the edge's own wavevector, the next band of its spin lies 0.07 eV lower. Among the states within 0.1 eV of the edge, that vertical distance falls to about 0.01 eV. The other spin's edge lies about 1.32 eV lower.", "HSE06 puts the valence top at zone-boundary point k = (0, 0, 1), so the holes' masses may differ from these.", "HSE06 puts the conduction bottom in the other spin, so the electrons' masses may differ from these.", "The remaining notes are on the crystal's structure and ground state.", "The magnetic order is undecided, since the lowest states are too close to rank with confidence.", "The gap depends on the order: in r²SCAN+U and on the same k-points, another state, with opposed spins and no net moment, has a gap that is 0.11 eV wider."], "on_the_method": {"known_error": "We have no test on magnets or on bands as narrow as its holes', whose masses depend strongly on the functional and the U, and whose real carriers often hop as small polarons."}}, "run_times": {"this_property": ["r²SCAN+U single point with band energies, 5 runs (18 atoms, 128 k-points, spin-polarised): from 18 s (bands at 38 k-points) to 56 s (bands at 320 k-points) on 16 vCPUs (AMD EPYC), summing to 2.7 min.", "BoltzTraP2, band interpolation and Boltzmann transport (18 atoms, 7 bands, 491 irreducible k-points): 7 s on 4 vCPUs (AMD EPYC).", "Together these used 44 vCPU-minutes."]}}